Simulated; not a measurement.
{"formula": "CsNaRu2O8", "space_group": "C2/m", "property": "band gap", "method": {"name": "HSE06, without phonons or spin–orbit coupling", "program": "dft", "known_error": "In our one test on a magnet of a 4d or 5d metal HSE06's gap was about 2 eV wider than the measured one, and in 44 magnetic insulators of 3d metals it missed by 0.7 eV on average."}, "notes": ["Whether the gap is direct is judged in the zone of the magnetic cell, which is twice as large as the crystal's primitive cell and folds its bands.", "An atomic sphere holds only a third to three quarters of a 4d or 5d ion's spin.", "The remaining notes are on the crystal's structure and ground state.", "r²SCAN can choose the wrong magnetic order, or give one to a crystal that really has none."], "caution": "Some of these results are doubtful; see the notes after them.", "values": {"band_gap_eV": 1.57, "gap_type": "indirect, but nearly direct", "least_direct_gap_eV": 1.59, "sizes_of_the_largest_moments_within_atomic_spheres_μB": {"Ru": 0.38, "O": 0.11}}, "structure": {"cell": {"a": 8.751, "b": 6.148, "c": 8.661, "beta": 98.09}, "sites": [["Cs", "2a", 0, 0, 0], ["Na", "2c", 0, 0, 0.5], ["Ru", "4i", 0.4004, 0, 0.7049], ["O", "4i", 0.2671, 0, 0.54], ["O", "4i", 0.3303, 0, 0.8811], ["O", "8j", -0.0087, 0.2653, 0.2995]], "relaxed_in": "r²SCAN", "starting_structure": "a calculated one from the Alexandria database"}, "ground_state": {"method": "r²SCAN", "program": "dft", "energy_above_hull_meV_per_atom": 30, "band_gap_eV": 0.18, "magnetic_order": "antiferromagnetic"}, "notes_on_the_results": {"notes": ["HSE06 can hold up moments and open a false gap in a compound of a 4d or 5d metal that is really a metal, as many ruthenates and molybdates are.", "The remaining notes are on the crystal's structure and ground state.", "The ground state leaves out spin–orbit coupling, which is strong on Ru, and can change or remove the moments, and with them the order and any gap."]}, "run_times": {"this_property": ["HSE06 single point with band energies, 2 runs (24 atoms, 16 k-points, spin-polarised): 52 s (bands at 14 k-points) and 87 s (bands at 5 k-points) on 16 vCPUs."]}}